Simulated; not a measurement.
{"formula": "Mn3O5F", "space_group": "P-1", "property": "electric field gradients and quadrupole couplings", "method": {"name": "r²SCAN+U (U = 1.7 eV on Mn)", "program": "dft", "known_error": "In our tests on 74 crystals, none a known magnet or with a U, 83 quadrupole couplings lay typically 10% from the measured ones, but small ones can be far off, and in four salts with nearly degenerate d orbitals Fe's Mössbauer splittings were mostly 1.6 to 3 times too large."}, "notes": ["The gradients are for atoms at rest. Vzz is the tensor's principal value of largest size. A coupling is the size of eQVzz/h, for the isotope's tabulated quadrupole moment Q (Stone, IAEA, INDC(NDS)-0833, 2021). A site's number counts its element's sites in the structure's order.", "The gradients are those of the magnetic state, whose order, uneven filling of the orbitals or slight distortion can give a site a gradient or an asymmetry that the structure's symmetry forbids. Where it makes a site's atoms differ, the largest is given. An NQR line leaves out the hyperfine field of that order, which would split it.", "The remaining notes are on the crystal's structure and ground state.", "r²SCAN+U can choose the wrong magnetic order, or give one to a crystal that really has none."], "caution": "Some of these results are doubtful; see the notes after them.", "values": {"sites": {"Mn1": {"Vzz_1e21_V_per_m2": 1.39, "asymmetry": 0.67, "Vzz_axis": "at 49° to its shortest bond (to O)", "isotope": "55Mn", "quadrupole_coupling_size_MHz": 11.1, "highest_NQR_line_MHz": 3.11}, "Mn2": {"Vzz_1e21_V_per_m2": 1.67, "asymmetry": 0.91, "Vzz_axis": "at 88° to its shortest bond (to O)", "isotope": "55Mn", "quadrupole_coupling_size_MHz": 13.3, "highest_NQR_line_MHz": 3.58}, "Mn3": {"Vzz_1e21_V_per_m2": 3.29, "asymmetry": 0.39, "Vzz_axis": "towards a neighbouring F", "isotope": "55Mn", "quadrupole_coupling_size_MHz": 26.2, "highest_NQR_line_MHz": 7.65}, "Mn4": {"Vzz_1e21_V_per_m2": 2.84, "asymmetry": 0.84, "Vzz_axis": "along its bonds to F and O", "isotope": "55Mn", "quadrupole_coupling_size_MHz": 22.6, "highest_NQR_line_MHz": 6.15}, "O1": {"Vzz_1e21_V_per_m2": -11.3, "asymmetry": 0.12, "isotope": "17O", "quadrupole_coupling_size_MHz": 6.98, "highest_NQR_line_MHz": 2.09}, "O2": {"Vzz_1e21_V_per_m2": -12.1, "asymmetry": 0.24, "isotope": "17O", "quadrupole_coupling_size_MHz": 7.48, "highest_NQR_line_MHz": 2.22}, "O3": {"Vzz_1e21_V_per_m2": -13.5, "asymmetry": 0.25, "isotope": "17O", "quadrupole_coupling_size_MHz": 8.37, "highest_NQR_line_MHz": 2.48}, "O4": {"Vzz_1e21_V_per_m2": -12.3, "asymmetry": 0.49, "isotope": "17O", "quadrupole_coupling_size_MHz": 7.63, "highest_NQR_line_MHz": 2.19}, "O5": {"Vzz_1e21_V_per_m2": -11.2, "asymmetry": 0.2, "isotope": "17O", "quadrupole_coupling_size_MHz": 6.93, "highest_NQR_line_MHz": 2.06}, "F": {"Vzz_1e21_V_per_m2": 10.5, "asymmetry": 0.93}}}, "structure": {"cell": {"a": 5.333, "b": 5.377, "c": 6.886, "alpha": 73.49, "beta": 72.95, "gamma": 73.65}, "sites": [["Mn", "1a", 0, 0, 0], ["Mn", "1b", 0, 0, 0.5], ["Mn", "2i", 0.3486, 0.3339, 0.1594], ["Mn", "2i", 0.3568, 0.307, 0.6686], ["O", "2i", 0.1088, 0.0957, 0.7046], ["O", "2i", 0.2389, 0.2277, 0.9627], ["O", "2i", 0.3054, 0.6895, 0.0013], ["O", "2i", 0.3586, 0.9826, 0.3304], ["O", "2i", 0.4318, 0.4398, 0.3717], ["F", "2i", 0.0334, 0.6065, 0.6811]], "relaxed_in": "r²SCAN+U (U = 1.7 eV on Mn)", "starting_structure": "a calculated one from the Materials Project"}, "ground_state": {"method": "r²SCAN+U", "program": "dft", "energy_above_hull_meV_per_atom": 33, "magnetic_order": "ferromagnetic", "kind_of_order_is_decided_in_this_method": false}, "notes_on_the_results": {"notes": ["By Löwdin's projections, Mn2's d orbitals hold 4.99 electrons, and dxy + dx²−y² − (dxz + dyz)/2 − dz² is −0.26, with z along the axis of Vzz; Mn3's d orbitals hold 4.94 electrons, and dxy + dx²−y² − (dxz + dyz)/2 − dz² is +0.01, with z along the axis of Vzz; Mn4's d orbitals hold 4.92 electrons, and dxy + dx²−y² − (dxz + dyz)/2 − dz² is +0.01, with z along the axis of Vzz. These counts move charge from anions to cations, so they compare only between sites with like neighbours, and to about 0.03 electron. A positive imbalance makes Vzz more positive, but uneven p orbitals, which aren't counted, often outweigh it.", "At O1, O2, O3, O4, O5 and F, a coarser mesh of k-points may change the gradient by up to a quarter, or by 0.04 × 10²¹ V/m² where it is small.", "Where the asymmetry is near 1, Vzz's sign and axis say little.", "The remaining notes are on the crystal's structure and ground state.", "The electrons with a U may settle in several states, and this is the lowest that a search found in this cell.", "The crystal comes out as a metal with its U, which suits insulators: a U favours moments, and an order of charges or orbitals that would open a gap can be missed."]}, "run_times": {"this_property": ["r²SCAN+U single point with electric field gradients, 2 runs (18 atoms, spin-polarised): 1.9 min (528 k-points) and 3.8 min (1,120 k-points) on 16 vCPUs (AMD EPYC).", "r²SCAN+U single point (18 atoms, 528 k-points, spin-polarised): 2.2 min on 16 vCPUs (AMD EPYC).", "Together these used 2.1 vCPU-hours."]}}